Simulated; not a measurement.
{"formula": "VNi3Ga2", "space_group": "P4/mmm", "property": "magnetic ground state among collinear orders", "method": {"name": "r²SCAN", "program": "dft", "known_error": "On metals of V to Ni other than oxides and halides in our tests, it told rightly whether a magnet has a net moment or is an antiferromagnet in 82 of 96, made strong magnets' net moments 14% too large on average, and gave moments to 13 of 22 that have no magnetic order. Its competing phases and elements may have used any of our builds. Put on one zero, their energies agreed within 0.13 meV per atom in nine of ten, but about one magnetic run in fifty ended in another state."}, "notes": ["The moments are spins alone, and a site's is that within a sphere whose radius is about 0.4 of its atom's shortest bond.", "A label such as Ni2 counts that element's sites, in the structure's order.", "Plain r²SCAN's moments in the antiferromagnetic metals that we tested were about right where the measured ones are large, but 1 to 2 μB too high where those are about 2 μB or less. Plain r²SCAN also gives moments, small or large, to many metals that have no magnetic order."], "caution": "Some of these results are doubtful; see the notes after them.", "structure": {"cell": {"a": 2.786, "c": 9.275}, "sites": [["V", "1a", 0, 0, 0], ["Ni", "1d", 0.5, 0.5, 0.5], ["Ni", "2h", 0.5, 0.5, 0.1748], ["Ga", "2g", 0, 0, 0.335]], "relaxed_in": "r²SCAN", "starting_structure": "a calculated one from the Alexandria database"}, "values": {"magnetic_order": "antiferromagnetic", "kind_of_order_is_decided_in_this_method": true, "net_moment_μB_per_formula_unit": 0.0, "site_moments_μB": {"V": [1.22, -1.22], "Ni2": [0.39, -0.39]}, "list_of_orders": [{"order": "parallel spins", "energy_meV_per_magnetic_atom": 0}, {"order": "the ground state's order (spins opposed in none of the V–V pairs at 2.79 Å, none at 3.94 Å and all at 9.28 Å)", "energy_meV_per_magnetic_atom": 0.2}, {"order": "spins opposed in 1/4 of the V–V pairs at 2.79 Å, half at 3.94 Å and none at 9.28 Å", "energy_meV_per_magnetic_atom": 43}, {"order": "spins opposed in 1/4 of the V–V pairs at 2.79 Å, half at 3.94 Å and all at 9.28 Å", "energy_meV_per_magnetic_atom": 47}, {"order": "spins opposed in all of the V–V pairs at 2.79 Å, none at 3.94 Å and none at 9.28 Å", "energy_meV_per_magnetic_atom": 79}]}, "ground_state": {"method": "r²SCAN", "program": "dft", "energy_above_hull_meV_per_atom": 56}, "notes_on_the_results": {"notes": ["By their coarse meshes of k-points, the list's energies can be several meV off.", "Spins are parallel out to 8.81 Å, and opposed in all of the V–V pairs at 9.28 Å and in all at 9.68 Å. The spins form alternating (001) layers, 9.3 Å apart.", "This is the lowest state found from 15 collinear starts. The list's distances and energies, per V, are from rougher runs with fewer k-points, on the structure relaxed from parallel spins. With the full k-points, and relaxed only where that promised a gain, this state lies 4.8 meV per V below parallel spins. Relaxing this order promised next to no gain, so its structure is the one to which the parallel start relaxed. The list leaves out further states, from +64 up."]}}